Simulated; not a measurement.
{"formula": "Na3LaEr2Te6", "space_group": "C2/m", "property": "Bader charges", "method": {"name": "r²SCAN+rVV10, with Bader's analysis of the density", "program": "our DFT code", "known_error": "In our tests on ten compounds of lanthanides with 4f in the core, our DFT code's charge on the lanthanide was 0.03 to 0.08 e higher than VASP's, and no other element's differed by more."}, "notes": ["A Bader charge is not an oxidation state: in a salt it's usually smaller, and in an alloy it also counts how the atoms share the space.", "Our own script averages the atoms' charges, and gives any maximum of the density on a bond between two like atoms of a non-metal or metalloid to those atoms.", "The values leave out spin–orbit coupling.", "The remaining notes are on the crystal's structure and ground state.", "Er is calculated as trivalent, with its 4f electrons held in the core, so their moment and levels are left out. Its PAW file is pslibrary's, regenerated with an added f projector that was set by agreement with VASP.", "The gap in r²SCAN+rVV10 is typically 20 to 30% too narrow, by our tests.", "With spin–orbit coupling a gap in r²SCAN+rVV10 is usually too narrow, so it needn't be nearer the real one than the gap without.", "The ground state's values with spin–orbit coupling are our DFT code's without it, plus the changes that VASP finds in r²SCAN, since our DFT code can't add it with our PAW files that hold 4f electrons in the core."], "caution": "The crystal's structure or ground state is in some doubt; see the notes after the results.", "values": {"mean_charges_e": {"Na": 0.85, "La": 1.74, "Er": 1.81, "Te": -1.32}, "mean_basin_volumes_Å3": {"Na": 10.1, "La": 23.1, "Er": 17.1, "Te": 48.8}}, "structure": {"cell": {"a": 7.696, "b": 13.337, "c": 7.848, "beta": 109.15}, "sites": [["Na", "2a", 0, 0, 0], ["Na", "4g", 0, 0.3377, 0], ["La", "2d", 0, 0.5, 0.5], ["Er", "4h", 0, 0.1674, 0.5], ["Te", "4i", 0.2316, 0, 0.7367], ["Te", "8j", 0.247, 0.1735, 0.2627]], "relaxed_in": "r²SCAN+rVV10", "starting_structure": "a calculated one from the Alexandria database"}, "ground_state": {"method": "r²SCAN+rVV10", "program": "our DFT code", "energy_above_hull_meV_per_atom": 6, "magnetic_order_without_4f_moments": "none"}, "notes_on_the_results": {"notes": ["The remaining notes are on the crystal's structure and ground state.", "The ground state's band edges weren't searched for again with spin–orbit coupling, so its gap with that may be too wide."]}, "run_times": {"this_property": ["Our DFT code, r²SCAN+rVV10 single point with Bader charges (12 atoms, 108 k-points): 56 s on 16 vCPUs (Intel Xeon)."]}}